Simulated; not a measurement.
{"formula": "C12H8CuIN2", "space_group": "P-1", "property": "orbital make-up of the electronic states", "method": {"name": "r²SCAN+rVV10, with Löwdin's projections of the states", "program": "our DFT code", "known_error": "In our tests on 61 crystals, our DFT code and VASP agreed within 0.05 eV on a centre and 1 point on a share nine times in ten, but another choice of orbitals often changes a share by 10 to 60% of itself, and typically moves a centre by 0.1 eV, or by 0.3 for an early metal's d and 0.7 for a metal's p."}, "notes": ["Our DFT code projects the states on free atoms' orbitals, made orthogonal by Löwdin's method, and our own script averages over energy, so counts and shares are approximate.", "A shell's centre is the mean energy of the middle 80% of its filled states, over all its element's atoms, and its marks are the means around their 10% and 90% points. Its count includes its share of the bonds, so a formally empty shell has one too.", "Energies are from the valence-band top, and states are counted down to −12 eV. A shell may have gaps between its marks, so its centre is a mean and needn't be a level. Weight in a distant band can pull a mark far out, and the centre too.", "The shares of the highest filled and the lowest empty state are means over any states that are degenerate with them. Those within 0.3 eV can differ, since a flatter band nearby can outweigh that state.", "The rest of the states lies in shells that aren't named, such as most elements' outer s, or in no orbital, as between the atoms. Most metals' empty p shells aren't projected on, so their neighbours' counts and shares take in part of that weight.", "These states are calculated without spin–orbit coupling, which would split I 5p.", "The remaining notes are on the crystal's structure and ground state.", "r²SCAN binds monovalent Cu in halides too weakly against divalent Cu and the metal, by 0.3 to 0.5 eV for each Cu atom in our tests against measurement. So it makes the real CuCl, CuBr and CuI unstable, and halides with less Cu too stable.", "r²SCAN+rVV10 puts Cu's and Ag's filled d levels too high, so such a compound's gap is typically 0.6 to 1.1 eV too narrow, and can close."], "caution": "Some of these results are doubtful; see the notes after them.", "structure": {"cell": {"a": 7.353, "b": 9.219, "c": 8.929, "alpha": 97.96, "beta": 101.93, "gamma": 110}, "sites": [["N", "2i", 0.076, 0.2375, 0.3018], ["N", "2i", 0.2729, 0.4486, 0.1549], ["H", "2i", 0.0343, 0.1631, 0.5026], ["H", "2i", 0.0719, 0.4238, 0.7101], ["H", "2i", 0.1978, 0.8451, 0.3098], ["H", "2i", 0.2797, 0.0725, 0.633], ["H", "2i", 0.3674, 0.6551, 0.8781], ["H", "2i", 0.3664, 0.0473, 0.1778], ["H", "2i", 0.4082, 0.128, 0.9263], ["H", "2i", 0.4907, 0.6614, 0.1649], ["Cu", "2i", 0.3456, 0.4273, 0.3839], ["C", "2i", -0.0043, 0.7904, 0.8564], ["C", "2i", 0.0304, 0.3066, 0.9021], ["C", "2i", 0.025, 0.8639, 0.6241], ["C", "2i", 0.1074, 0.3239, 0.0652], ["C", "2i", 0.1274, 0.4298, 0.8344], ["C", "2i", 0.1414, 0.8316, 0.1843], ["C", "2i", 0.1695, 0.9226, 0.9446], ["C", "2i", 0.2002, 0.9973, 0.7011], ["C", "2i", 0.2363, 0.9424, 0.1107], ["C", "2i", 0.2718, 0.0273, 0.8621], ["C", "2i", 0.2908, 0.5594, 0.9286], ["C", "2i", 0.3596, 0.5633, 0.0878], ["I", "2i", 0.3845, 0.6926, 0.5482]], "relaxed_in": "r²SCAN+rVV10", "starting_structure": "a measured one from the Crystallography Open Database"}, "values": {"filled_shells": {"N 2p": {"electrons_per_atom": 3.3, "centre_eV": -5.77, "lower_mark_eV": -9.2, "upper_mark_eV": -2.8}, "H 1s": {"electrons_per_atom": 0.6, "centre_eV": -7.31, "lower_mark_eV": -10.2, "upper_mark_eV": -4.9}, "Cu 3d": {"electrons_per_atom": 9.8, "centre_eV": -1.19, "lower_mark_eV": -3.3, "upper_mark_eV": -0.2}, "C 2p": {"electrons_per_atom": 2.5, "centre_eV": -6.36, "lower_mark_eV": -9.7, "upper_mark_eV": -2.9}, "I 5p": {"electrons_per_atom": 5.5, "centre_eV": -2.57, "lower_mark_eV": -4.0, "upper_mark_eV": -0.6}}, "shares_within_0.3_eV_of_the_valence_band_top_percent": {"Cu 3d": 69, "I 5p": 16, "N 2p": 8, "C 2p": 2, "H 1s": 1, "the rest": 5}, "shares_within_0.3_eV_of_the_conduction_band_bottom_percent": {"C 2p": 73, "N 2p": 19, "Cu 3d": 3, "I 5p": 1, "the rest": 4}, "shares_of_the_highest_filled_state_percent": {"Cu 3d": 78, "N 2p": 13, "C 2p": 2, "I 5p": 1, "the rest": 6}, "shares_of_the_lowest_empty_state_percent": {"C 2p": 63, "N 2p": 26, "Cu 3d": 4, "I 5p": 1, "the rest": 5}}, "ground_state": {"method": "r²SCAN+rVV10", "program": "our DFT code", "energy_above_hull_meV_per_atom": 197, "magnetic_order": "none"}, "notes_on_the_results": {"notes": ["What a shell has below the lowest energy that is counted, as in the 2s bands of N, O and F, is left out, so its count can be short. That limit may run through a band here, so the marks and centres of H 1s may depend on it."]}, "run_times": {"this_property": ["Our DFT code, r²SCAN+rVV10 single point with density of states (48 atoms, 80 k-points, 441-point k-mesh for the density of states): 1.7 min on 16 vCPUs (AMD EPYC)."]}}